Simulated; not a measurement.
{"defect": "Ga in place of As (an antisite)", "place": "7.9 Å into the GaAs from interface 1, the (001) interface of GaAs under In₀.₅Ga₀.₅P", "stack": "In₀.₅Ga₀.₅P on GaAs(001)", "series": ["Ga on the As site of GaAs in a stack of In₀.₅Ga₀.₅P on GaAs(001), by its depth at interface 1, the (001) interface of GaAs under In₀.₅Ga₀.₅P"], "model": "The clean cell has 192 atoms and is 11.3 × 11.3 Å in the plane. It repeats 18 Å of GaAs and 16 Å of In₀.₅Ga₀.₅P, with no vacuum. The cell is a coherent (001) superlattice of 18 Å of GaAs and 16 Å of In₀.₅Ga₀.₅P, with GaAs's r²SCAN lattice constant in the plane (a = 5.668 Å). The In₀.₅Ga₀.₅P is compressed by 0.2%. An alloy is ordered, so that each site's four neighbours have their sublattice's mean composition, and its band edges differ somewhat from a random one's. Both interfaces have Ga–P bonds. It was built from the ideal lattices, and r²SCAN relaxed its atoms and its period.", "method": "Plane-wave PAW DFT in our DFT code, with waves that fade out about a cutoff of 510 eV and end at 561, the one k-point (¼, ¼, ¼) and 0.01 eV of Gaussian smearing. The meta-GGA r²SCAN and the screened hybrid HSE06 each relaxed all the atoms, at a fixed lattice. The learned potential PET-MAD, which knows no charge, relaxed 46 starts near this site and proposed 10 forms. Rough neutral single points, and then the relaxed states' orbitals, suggested which charges could be stable with the Fermi level between about -0.2 and 1.5 eV on HSE06's scale below. No charge past ±4 was tried, nor past ±2 in a cell that differs from the clean one only by an O atom or an added H. r²SCAN relaxed the likeliest forms, and some that were built by rule, with the charge +4, +3, +2, +1, 0, −1 or −2. In each charge that it held, it also relaxed any new form among the lowest two that another learned potential found from those forms and 32 or more distortions. That search had two rounds, whose starts and forms are counted together, repeats included. The second had more and other distortions, and handed up to twice as many forms to r²SCAN. HSE06 relaxed the lowest of them and further starts, with the charge +2, +1, 0, −1 or −2. Each charge's lowest state was then solved again, in every functional, with a free spin and a search for lower electronic states. A charge counts only if it stays at the defect. Its periodic images are removed by this study's own solution of Komsa and Pasquarello's model, with a Gaussian charge and a fitted dipole between layers of calculated permittivity, lined up at the far atoms. As a check, HSE06 relaxed each state again in a cell of twice the area, without that search. A layer's band edges are calculated apart, in the same functional on a k-mesh, and lined up by the potential at its inner atoms. They are the bulk material's, and lack a thin layer's confinement, though a monolayer's are those of the lone sheet. A crystal's have r²SCAN's shift from spin–orbit coupling, which nothing else has, and a glass's lie in the tails of its bands. No energy has vibrations or temperature.", "known_errors": "Against 10 measured levels of dangling bonds at Si and SiC under SiO₂, HSE06 was 0.58 eV off on average (28% of the gap). That failed our check, as it did no better between like cases than predicting no change. On Si its +1/0 levels were on average 0.31 eV too low (28%), and its 0/−1 levels 0.13 eV too high (12%). On SiC those of a C adatom over a second-layer C, which may not be the measured centre, were 2.01 eV too high (62%). Against 46 measured levels of main-group defects in bulk crystals, placed in the middle of such stacks' channels, HSE06 gave a value for 43, and was 0.13 eV off on average (7% of the gap). That missed our marks, but beat predicting no change between like cases. Against 24 measured levels of transition metals placed likewise, HSE06 was 0.18 eV off on average (13% of the gap). That passed our check. Against 7 measured valence offsets of heterojunctions, HSE06 was 0.12 eV off on average (23% of their size). That missed our marks, but beat predicting no change between like cases. HSE06's isotropic hyperfine couplings were a median of 22% from 9 measured ones. That missed our marks, but beat predicting no change between like cases. A 4×4 k-mesh moved r²SCAN's formation energies of seven defects by up to 0.03 eV (about 1%) in a stack on Si that is 12 Å wide, and a Si vacancy's by 0.18 eV (about 5%) in one of 11 Å. The search for forms had one round unless the method says two, and it can miss a lower one, above all in a glass. After one round, a harder search put some charge over 0.1 eV lower in r²SCAN in 18 of 70 random defects, by 0.55 eV on average (19% of those formation energies) and up to 1.3. After two, a third round did so in 8 of 50 others, by 0.47 eV on average (23% of those formation energies) and up to 1.0. A state with fewer than two unpaired electrons had our DFT code's light search for lower electronic states, and its standard one lowered none of 180 such states. In 139 defects, VASP's r²SCAN levels on the same structures differed by 0.02 eV on average (0.8% of the first layer's HSE06 gap).", "notes": ["A cell of twice the area moves HSE06's energy of charge +2 by +0.27 eV, +1 by +0.23 eV and 0 by +0.20 eV, so the values aren't converged to better than that.", "At a level outside the gap of GaAs, one of the two charges would in time give its carrier to those bands. It stays at the defect here, since this thin cell's gap is wider or its own atoms hold it."], "conventions": "Edges, levels and orbitals count from each functional's own valence edge of GaAs, where that layer comes nearest to the defect. A formation energy has the Fermi level there, and exchanges atoms with α-Ga and grey As. A solid element has its r²SCAN structure, with rVV10 for As, a dense k-mesh, and no spin unless it's Cr, Mn, Fe, Co or Ni. A hybrid's energy for a metal is a doubtful zero, as the program often warned there of an unstable state, and its search lowered Co and Ni by 0.1 to 0.3 eV an atom. Atoms keep their numbers in the clean stack. The near atoms' places count from the defect's centre, with z across the layers. Each is at its periodic image nearest that, so a bond may cross the cell's edge. An IAO charge is an atom's charge in our DFT code's intrinsic atomic orbitals. A distortion includes any shift of whole layers against each other, which so small a cell can exaggerate.", "the_site_in_the_clean_stack_in_HSE06": {"atoms": [{"atom": "As57", "bonds_angstrom": ["Ga 2.454", "Ga 2.455", "Ga 2.456", "Ga 2.457"], "bond_angles_degrees": [109.4, 109.4, 109.4, 109.5, 109.5, 109.6], "iao_charge": -0.08}]}, "band_edges_eV": {"HSE06": {"GaAs": {"valence": 0.0, "conduction": 1.25}, "In₀.₅Ga₀.₅P": {"valence": -0.35, "conduction": 1.4}}, "HISS": {"GaAs": {"valence": 0.0, "conduction": 1.62}, "In₀.₅Ga₀.₅P": {"valence": -0.38, "conduction": 1.76}}, "TASK": {"GaAs": {"valence": 0.0, "conduction": 1.56}, "In₀.₅Ga₀.₅P": {"valence": -0.33, "conduction": 1.79}}, "r²SCAN": {"GaAs": {"valence": 0.0, "conduction": 0.85}, "In₀.₅Ga₀.₅P": {"valence": -0.31, "conduction": 1.05}}, "G₀W₀ from HSE06, in the bulk crystal, on HSE06's scale, with no like correction to the defect's levels": {"known_error": "G₀W₀'s edges aren't shown to be better than the hybrids'. It has no vertex terms or vibrations, its gap of Si is 1.41 eV, or 26% over the 1.12 measured at room temperature, and a start from r²SCAN made seven crystals' gaps 6 to 15% narrower.", "GaAs": {"valence": -0.58, "conduction": 0.91}, "In₀.₅Ga₀.₅P": {"valence": -0.95, "conduction": 1.04}}}, "lowest held charges as the Fermi level rises through the gap of GaAs": {"HSE06": ["+1", "0", "−1", "−2"], "HISS": ["+1", "0", "−1", "−2"], "TASK": ["0", "−1", "−2"], "r²SCAN": ["0", "−1", "−2"]}, "charge_transition_levels": [{"charges": "+2/+1", "eV": {"HSE06": -0.22, "HISS": -0.19, "TASK": -0.4}, "against GaAs": {"under the valence edge": ["HSE06", "HISS", "TASK"]}, "in_HSE06": {"both_charges_can_be_the_lowest": true, "from the edges of GaAs, eV": {"over_valence": -0.22, "under_conduction": 1.47}, "from the edges of In₀.₅Ga₀.₅P, eV": {"over_valence": 0.13, "under_conduction": 1.63}, "at the fixed atoms of charge +2": {"vertical_level_eV": 0.01, "relaxation_energy_eV": 0.23}, "eV in a cell of twice the area": -0.27}}, {"charges": "+1/0", "eV": {"HSE06": 0.03, "HISS": 0.19, "TASK": -0.11, "r²SCAN": -0.13}, "against GaAs": {"in the gap": ["HSE06", "HISS"], "under the valence edge": ["TASK", "r²SCAN"]}, "in_HSE06": {"both_charges_can_be_the_lowest": true, "note": "The two charges differ in their bonds, so the distortion and any relaxation energy include that rebonding, which may have a barrier.", "from the edges of GaAs, eV": {"over_valence": 0.03, "under_conduction": 1.22}, "from the edges of In₀.₅Ga₀.₅P, eV": {"over_valence": 0.38, "under_conduction": 1.38}, "at the fixed atoms of charge +1": {"vertical_level_eV": 0.22, "relaxation_energy_eV": 0.19}, "eV in a cell of twice the area": 0.0}}, {"charges": "0/−1", "eV": {"HSE06": 0.4, "HISS": 0.48, "TASK": 0.26, "r²SCAN": 0.2}, "against GaAs": {"in the gap": ["HSE06", "HISS", "TASK", "r²SCAN"]}, "in_HSE06": {"both_charges_can_be_the_lowest": true, "from the edges of GaAs, eV": {"over_valence": 0.4, "under_conduction": 0.85}, "from the edges of In₀.₅Ga₀.₅P, eV": {"over_valence": 0.75, "under_conduction": 1.01}, "at the fixed atoms of charge 0": {"vertical_level_eV": 0.62, "relaxation_energy_eV": 0.22}, "at the fixed atoms of charge −1": {"vertical_level_eV": 0.23, "relaxation_energy_eV": 0.17}, "eV in a cell of twice the area": 0.34}}, {"charges": "−1/−2", "eV": {"HSE06": 0.76, "HISS": 0.9, "TASK": 0.69, "r²SCAN": 0.56}, "against GaAs": {"in the gap": ["HSE06", "HISS", "TASK", "r²SCAN"]}, "in_HSE06": {"both_charges_can_be_the_lowest": true, "mass_weighted_distortion_angstrom_root_u": 2.5, "from the edges of GaAs, eV": {"over_valence": 0.76, "under_conduction": 0.49}, "from the edges of In₀.₅Ga₀.₅P, eV": {"over_valence": 1.12, "under_conduction": 0.64}, "at the fixed atoms of charge −1": {"vertical_level_eV": 1.0, "relaxation_energy_eV": 0.24}, "at the fixed atoms of charge −2": {"vertical_level_eV": 0.56, "relaxation_energy_eV": 0.21}, "eV in a cell of twice the area": 0.62}}], "U = E(q+1) + E(q−1) − 2E(q), in eV, by q": {"+1": {"HSE06": 0.25, "HISS": 0.37, "TASK": 0.3}, "0": {"HSE06": 0.37, "HISS": 0.29, "TASK": 0.37, "r²SCAN": 0.33}, "−1": {"HSE06": 0.37, "HISS": 0.43, "TASK": 0.42, "r²SCAN": 0.36}}, "charge_states": [{"charge": "+2", "formation_energy_eV": {"HSE06": 2.81, "HISS": 2.87}, "in_HSE06": {"net_spin_moment_mu_B": 0, "atoms": [{"atom": "Ga193", "bonds_angstrom": {"Ga54": 2.435, "Ga49": 2.449}, "bond_angles_degrees": [126.3], "iao_charge": 0.09}], "new_bonds_angstrom": {"Ga49–Ga193": 2.45, "Ga54–Ga193": 2.43}, "largest_move_of_a_host_atom_angstrom": {"within 5 Å": 0.35, "beyond": 0.06}, "localised_orbitals": [{"eV": 0.03, "spin": "both", "filling": 0.0, "share_on_the_near_atoms": 0.69, "largest_shares": {"Ga193": 0.22, "Ga69": 0.09, "Ga66": 0.07, "Ga49": 0.05}}, {"eV": 0.39, "spin": "both", "filling": 0.0, "share_on_the_near_atoms": 0.74, "largest_shares": {"Ga193": 0.24, "Ga66": 0.12, "Ga69": 0.11, "As64": 0.06}}], "included_correction_for_periodic_images_eV": 0.1, "near_atoms_angstrom": {"Ga193": [0.01, 0.01, -0.1], "Ga49": [-1.54, -1.54, -1.19], "Ga54": [1.54, 1.55, -1.21], "Ga69": [1.6, -1.61, 1.8], "Ga66": [-1.63, 1.61, 1.8], "As41": [-0.02, -2.82, -2.66], "As47": [-2.82, -0.01, -2.66], "As45": [2.83, 0.03, -2.67], "As42": [0.02, 2.84, -2.67], "As61": [2.83, -2.83, 0.12], "As64": [-2.84, 2.84, 0.12], "As63": [-2.92, -2.91, 0.2], "As62": [2.91, 2.92, 0.19], "As77": [2.83, 0.06, 3.02], "As74": [0.05, 2.84, 3.02], "As73": [-0.05, -2.86, 3.03], "As79": [-2.87, -0.04, 3.03]}}, "change of HSE06's formation energy in a cell of twice the area, eV": 0.27}, {"charge": "+1", "formation_energy_eV": {"HSE06": 2.58, "HISS": 2.69, "r²SCAN": 2.51}, "in_HSE06": {"net_spin_moment_mu_B": 1, "atoms": [{"atom": "Ga193", "bonds_angstrom": {"Ga54": 2.419, "Ga49": 2.431, "Ga69": 2.569}, "bond_angles_degrees": [112.7, 113.9, 120.5], "iao_charge": -0.02}], "new_bonds_angstrom": {"Ga49–Ga193": 2.43, "Ga54–Ga193": 2.42, "Ga69–Ga193": 2.57}, "largest_move_of_a_host_atom_angstrom": {"within 5 Å": 0.35, "beyond": 0.05}, "hirshfeld_spins": {"Ga193": 0.23, "Ga69": 0.17, "Ga49": 0.06, "As77": 0.05}, "hyperfine_couplings_MHz": [{"atom": "Ga69", "isotope": "Ga-69", "isotropic": 196.7, "principal_values": [139.3, 139.8, 311.0]}, {"atom": "Ga193", "isotope": "Ga-69", "isotropic": -94.0, "principal_values": [-178.5, -173.7, 70.3]}, {"atom": "Ga49", "isotope": "Ga-69", "isotropic": 56.7, "principal_values": [37.4, 40.0, 92.8]}, {"atom": "As77", "isotope": "As-75", "isotropic": 24.8, "principal_values": [5.5, 8.6, 60.3]}], "localised_orbitals": [{"eV": 0.2, "spin": "down", "filling": 0.0, "share_on_the_near_atoms": 0.69, "largest_shares": {"Ga193": 0.2, "Ga69": 0.14, "Ga49": 0.06, "As77": 0.04}}, {"eV": 0.6, "spin": "up", "filling": 0.0, "share_on_the_near_atoms": 0.73, "largest_shares": {"Ga193": 0.23, "Ga66": 0.21, "As64": 0.05, "As61": 0.04}}, {"eV": 0.69, "spin": "down", "filling": 0.0, "share_on_the_near_atoms": 0.74, "largest_shares": {"Ga193": 0.23, "Ga66": 0.21, "As64": 0.06, "As61": 0.05}}], "included_correction_for_periodic_images_eV": 0.03, "near_atoms_angstrom": {"Ga193": [0.13, -0.12, -0.02], "Ga49": [-1.52, -1.46, -1.2], "Ga54": [1.46, 1.52, -1.21], "Ga69": [1.45, -1.47, 1.72], "Ga66": [-1.63, 1.62, 1.81], "As41": [-0.03, -2.81, -2.66], "As45": [2.82, 0.04, -2.67], "As47": [-2.85, -0.01, -2.68], "As42": [0.01, 2.86, -2.69], "As61": [2.81, -2.81, 0.16], "As64": [-2.84, 2.84, 0.11], "As63": [-2.9, -2.89, 0.18], "As62": [2.89, 2.9, 0.17], "As74": [0.06, 2.84, 3.02], "As79": [-2.86, -0.05, 3.03], "As77": [2.85, 0.03, 3.04], "As73": [-0.02, -2.88, 3.04]}}, "change of HSE06's formation energy in a cell of twice the area, eV": 0.23}, {"charge": "0", "formation_energy_eV": {"HSE06": 2.61, "HISS": 2.88, "r²SCAN": 2.38}, "in_HSE06": {"net_spin_moment_mu_B": 0, "atoms": [{"atom": "Ga193", "bonds_angstrom": {"Ga49": 2.384, "Ga54": 2.385, "Ga69": 2.597, "Ga66": 2.614}, "bond_angles_degrees": [94.1, 110.9, 111.0, 111.5, 111.5, 115.8], "iao_charge": -0.17}], "new_bonds_angstrom": {"Ga49–Ga193": 2.38, "Ga54–Ga193": 2.39, "Ga66–Ga193": 2.61, "Ga69–Ga193": 2.6}, "largest_move_of_a_host_atom_angstrom": {"within 5 Å": 0.21, "beyond": 0.05}, "localised_orbitals": [{"eV": 0.6, "spin": "both", "filling": 0.0, "share_on_the_near_atoms": 0.72, "largest_shares": {"Ga193": 0.19, "Ga66": 0.12, "Ga69": 0.12, "As61": 0.08}}], "included_correction_for_periodic_images_eV": -0.01, "near_atoms_angstrom": {"Ga193": [0.0, 0.0, 0.0], "Ga49": [-1.43, -1.42, -1.27], "Ga54": [1.42, 1.44, -1.27], "Ga69": [1.34, -1.34, 1.78], "Ga66": [-1.36, 1.36, 1.77], "As61": [2.73, -2.73, 0.17], "As64": [-2.74, 2.74, 0.17], "As41": [-0.03, -2.85, -2.71], "As45": [2.85, 0.03, -2.71], "As47": [-2.86, -0.02, -2.71], "As42": [0.02, 2.86, -2.71], "As63": [-2.86, -2.85, 0.14], "As62": [2.85, 2.86, 0.14], "As77": [2.86, 0.05, 3.06], "As74": [0.04, 2.86, 3.06], "As73": [-0.04, -2.87, 3.06], "As79": [-2.88, -0.03, 3.06]}}, "change of HSE06's formation energy in a cell of twice the area, eV": 0.2}, {"charge": "−1", "formation_energy_eV": {"HSE06": 3.01, "HISS": 3.35, "r²SCAN": 2.58}, "in_HSE06": {"net_spin_moment_mu_B": 1, "atoms": [{"atom": "Ga193", "bonds_angstrom": {"Ga49": 2.382, "Ga54": 2.385, "Ga69": 2.473, "Ga66": 2.479}, "bond_angles_degrees": [102.5, 110.4, 110.6, 110.8, 110.9, 111.4], "iao_charge": -0.28}], "new_bonds_angstrom": {"Ga49–Ga193": 2.38, "Ga54–Ga193": 2.38, "Ga66–Ga193": 2.48, "Ga69–Ga193": 2.47}, "largest_move_of_a_host_atom_angstrom": {"within 5 Å": 0.1, "beyond": 0.04}, "hirshfeld_spins": {"Ga193": 0.22, "Ga66": 0.14, "Ga69": 0.13, "As61": 0.09}, "hyperfine_couplings_MHz": [{"atom": "Ga66", "isotope": "Ga-69", "isotropic": 398.0, "principal_values": [349.2, 352.8, 492.0]}, {"atom": "Ga69", "isotope": "Ga-69", "isotropic": 376.6, "principal_values": [330.8, 334.5, 464.5]}, {"atom": "As61", "isotope": "As-75", "isotropic": 64.7, "principal_values": [30.4, 32.4, 131.4]}, {"atom": "As64", "isotope": "As-75", "isotropic": 63.7, "principal_values": [29.1, 31.3, 130.7]}], "localised_orbitals": [{"eV": 0.15, "spin": "down", "filling": 1.0, "share_on_the_near_atoms": 0.65, "largest_shares": {"Ga193": 0.16, "Ga69": 0.07, "Ga49": 0.06, "Ga66": 0.06}}, {"eV": 0.24, "spin": "up", "filling": 1.0, "share_on_the_near_atoms": 0.62, "largest_shares": {"Ga193": 0.14, "Ga66": 0.09, "Ga69": 0.09, "As61": 0.07}}, {"eV": 0.96, "spin": "down", "filling": 0.0, "share_on_the_near_atoms": 0.74, "largest_shares": {"Ga193": 0.19, "Ga66": 0.13, "Ga69": 0.13, "As64": 0.07}}], "included_correction_for_periodic_images_eV": 0.02, "near_atoms_angstrom": {"Ga193": [0.0, 0.0, 0.11], "Ga54": [1.39, 1.4, -1.23], "Ga49": [-1.4, -1.39, -1.23], "Ga69": [1.36, -1.36, 1.67], "Ga66": [-1.37, 1.37, 1.66], "As41": [-0.03, -2.85, -2.69], "As45": [2.85, 0.03, -2.69], "As47": [-2.86, -0.02, -2.69], "As42": [0.02, 2.86, -2.69], "As61": [2.79, -2.79, 0.19], "As64": [-2.8, 2.8, 0.18], "As63": [-2.85, -2.84, 0.15], "As62": [2.84, 2.85, 0.15], "As77": [2.85, 0.02, 3.05], "As74": [0.01, 2.85, 3.04], "As73": [0.0, -2.86, 3.04], "As79": [-2.86, 0.0, 3.04]}}, "change of HSE06's formation energy in a cell of twice the area, eV": 0.14}, {"charge": "−2", "formation_energy_eV": {"HSE06": 3.77, "HISS": 4.26, "r²SCAN": 3.14}, "in_HSE06": {"net_spin_moment_mu_B": 0, "atoms": [{"atom": "Ga193", "bonds_angstrom": {"Ga66": 2.369, "Ga69": 2.37, "Ga49": 2.374, "Ga54": 2.377}, "bond_angles_degrees": [108.1, 109.3, 109.3, 109.5, 109.6, 110.9], "iao_charge": -0.39}], "new_bonds_angstrom": {"Ga49–Ga193": 2.37, "Ga54–Ga193": 2.38, "Ga66–Ga193": 2.37, "Ga69–Ga193": 2.37}, "largest_move_of_a_host_atom_angstrom": {"within 5 Å": 0.1, "beyond": 0.04}, "localised_orbitals": [{"eV": 0.27, "spin": "both", "filling": 1.0, "share_on_the_near_atoms": 0.67, "largest_shares": {"Ga193": 0.17, "Ga54": 0.13, "Ga49": 0.11, "As62": 0.05}}, {"eV": 0.41, "spin": "both", "filling": 1.0, "share_on_the_near_atoms": 0.67, "largest_shares": {"Ga193": 0.17, "Ga49": 0.07, "Ga69": 0.06, "Ga66": 0.06}}, {"eV": 0.6, "spin": "both", "filling": 1.0, "share_on_the_near_atoms": 0.68, "largest_shares": {"Ga193": 0.16, "Ga66": 0.11, "Ga69": 0.11, "As64": 0.07}}], "included_correction_for_periodic_images_eV": 0.11, "near_atoms_angstrom": {"Ga193": [-0.01, 0.0, 0.2], "Ga54": [1.35, 1.36, -1.19], "Ga49": [-1.36, -1.36, -1.2], "Ga69": [1.37, -1.38, 1.54], "Ga66": [-1.39, 1.38, 1.54], "As45": [2.84, 0.02, -2.67], "As41": [-0.02, -2.84, -2.67], "As47": [-2.85, -0.02, -2.67], "As42": [0.01, 2.85, -2.67], "As63": [-2.84, -2.83, 0.15], "As62": [2.83, 2.84, 0.15], "As61": [2.85, -2.84, 0.2], "As64": [-2.85, 2.86, 0.2], "As77": [2.84, -0.01, 3.03], "As74": [-0.03, 2.84, 3.03], "As73": [0.03, -2.85, 3.03], "As79": [-2.86, 0.04, 3.03]}}, "change of HSE06's formation energy in a cell of twice the area, eV": 0.01, "higher_forms_without_the_electronic_search": {"r²SCAN": [{"eV_higher": 1.33, "net_spin_moment_mu_B": 0, "new_bonds_angstrom": {"Ga49–Ga193": 2.37, "Ga54–Ga193": 2.4, "As61–As77": 2.48, "Ga66–Ga193": 2.39, "Ga68–Ga69": 2.4, "Ga69–Ga83": 2.37, "Ga69–Ga86": 2.4, "As73–As77": 2.49, "As77–Ga193": 2.46}, "broken_bonds_angstrom": {"As61–Ga69": 4.05, "Ga68–As77": 3.89, "Ga69–As73": 4.04, "As77–Ga83": 3.93, "As77–Ga86": 3.9}}]}}], "to_add_to_HSE06's_formation_energies_eV": {"with Ga from GaAs that is in equilibrium with the element As": 0.93, "with As from GaAs that is in equilibrium with the element Ga": -0.93}, "charges_tried_and_not_held": {"r²SCAN": {"+4": "a hole lay in the stack's own filled states, wholly or in part", "+3": "a hole lay in the stack's own filled states, wholly or in part", "+2": "a hole lay in the stack's own filled states, wholly or in part"}}, "agreement_of_the_functionals": {"formation_energies_of_one_sign": "5 of 5"}, "levels_in_a_second_code_eV": {"about": "Single points in VASP 6.6.1, at 600 eV in r²SCAN and 450 eV in HSE06, on the same structures, in the lowest of the spins tried and with no test of where the charge lies, with the same correction, and lined up with our DFT code's band edges by the middle of the clean cell's gap.", "r²SCAN": {"+1/0": -0.12, "0/−1": 0.21, "−1/−2": 0.57}}, "run_times": ["r²SCAN relaxation in our DFT code (192 atoms): 93 s on 16 vCPUs (AMD EPYC).", "search of the defect's forms with the learned potential PET-MAD, 2 runs (192 atoms): 56 to 86 s each on 16 vCPUs (Intel Xeon).", "r²SCAN single point with a search for lower states in our DFT code (192 atoms): 129 s on 32 vCPUs (AMD EPYC).", "r²SCAN rough single points on the proposed forms in our DFT code, 2 runs (192 atoms): 62 to 241 s each on 16 vCPUs (AMD EPYC 9755, Intel Xeon 6975P-C).", "r²SCAN relaxation in our DFT code, 29 runs (192 atoms): 11 to 30 s each on one H100.", "relaxations with a learned potential, and not DFT, 8 runs (192 atoms): 4 to 8 s each on one shared H100.", "r²SCAN single point with a search for lower states in our DFT code, 4 runs (192 atoms): 15 to 20 s each on one H100.", "HSE06 relaxation in our DFT code (192 atoms): 200 s on 32 vCPUs (AMD EPYC).", "HSE06 single point with a search for lower states in our DFT code (192 atoms): 57 s on one H200.", "HSE06 relaxation in our DFT code, 11 runs (192 to 384 atoms): 16 to 229 s each on one H100.", "HSE06 single point with a search for lower states in our DFT code, 11 runs (192 atoms): 49 to 137 s each on one H100.", "HISS single point with a search for lower states in our DFT code, 5 runs (192 atoms): 67 to 83 s each on one H100.", "HISS single point with a search for lower states in our DFT code (192 atoms): 77 s on one H200.", "TASK single point with a search for lower states in our DFT code, 5 runs (192 atoms): 14 to 20 s each on one H100.", "TASK single point with a search for lower states in our DFT code (192 atoms): 100 s on 32 vCPUs (AMD EPYC)."]}